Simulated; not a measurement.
{"formula": "Ca2TiNbO6", "space_group": "P2_1/m", "property": "surface energy and work function", "of": {"face": "(0 1 0)", "terminations": ["Ca2O2, with 2 O at 1.61 Å beneath it as cut", "2 O, with TiNb at 0.33 Å beneath it as cut"]}, "method": {"name": "r²SCAN on a slab", "program": "dft", "known_error": "In our r²SCAN tests, work functions were 0.2 eV too low on average and up to 0.7 (37 faces of 16 crystals), and five elements' mean surface energies within 21% of measurement; compounds' are untested."}, "notes": ["The slab was started in the crystal's magnetic order, and no other was tried at the face.", "The surface stress is rough: in our test on one face of a metal, it went from 0.8 to 1.9 N/m with the mesh and the thickness.", "The cut breaks 19.9 Ca–O (2.37 to 2.71 Å), 3.3 Nb–O (2.00 Å) and 3.3 Ti–O (1.99 Å) bonds per nm², for the two new faces together.", "The slab's two sides differ, so its energy and stress are their means, and any pair of numbers is in the order of the terminations.", "The slab's atoms weren't shaken in DFT, so any distortion that orders the orbitals at the face may have been missed. In our tests with a U on six faces whose ions have a choice of orbitals, shaking lowered two surface energies, by 12 and 23%.", "The slab is bare and stoichiometric. A learned potential (PET-OMat) chose its cut and starting positions, from which r²SCAN relaxed it, with its middle held. A reconstruction may have been missed, and no other thickness was tried."], "caution": "Some of these results are doubtful; see the notes after them.", "values": {"mean_surface_energy_J_per_m2": 1.32, "work_function_eV": [1.05, 2.62], "mean_tensile_surface_stress_averaged_over_directions_N_per_m": 0.6, "outer_atoms_move_out_from_slab_middle_A": [{"Ca": -0.22, "O": -0.01}, {"O": -0.08}]}, "structure": {"cell": {"a": 5.43, "b": 7.772, "c": 5.55, "beta": 90.06}, "sites": [["Ca", "2e", 0.0097, 0.25, 0.4465], ["Ca", "2e", 0.4925, 0.25, 0.9587], ["Ti", "2a", 0, 0, 0], ["Nb", "2d", 0.5, 0, 0.5], ["O", "2e", 0.5828, 0.25, 0.523], ["O", "2e", 0.9203, 0.25, 0.0224], ["O", "4f", 0.2028, 0.0418, 0.7066], ["O", "4f", 0.295, 0.0429, 0.2054]], "relaxed_in": "r²SCAN", "starting_structure": "a calculated one from the Open Quantum Materials Database", "slab": {"atoms": 40, "thickness_A": 15.5, "surface_cell": {"a": 5.43, "b": 5.55, "gamma": 90.1}}}, "ground_state": {"method": "r²SCAN", "program": "dft", "energy_above_hull_meV_per_atom": 18, "magnetic_order": "none"}, "notes_on_the_results": {"notes": ["A work function as low as this is doubtful, and the real one is probably higher.", "In r²SCAN+U (U = 1.4 eV on Ti) the crystal has a gap of 0.43 eV. Here it's relaxed and cut without the U, which our slabs keep only for closed shells, or for magnets with a clear gap. The slab's d or f electrons may still have settled in other orbitals than the crystal's, which isn't checked directly."]}, "run_times": {"this_property": ["The learned potential PET-OMat, first guess at the structure, which DFT may not use (20 atoms): 9 s on 4 vCPUs (Intel Xeon).", "The learned potential PET-OMat, screening and relaxations of candidate slabs, 4 runs (at most 96 atoms): from 77 s (1 face) to 4.7 min (13 faces) on 16 vCPUs, summing to 11 min.", "r²SCAN relaxation in a fixed cell, 3 runs (spin-polarised, cell with vacuum, 7 steps): from 2.8 min (40 atoms, 35 k-points) to 6.8 min (40 atoms, 49 k-points) on 16 vCPUs (AMD EPYC), summing to 15 min.", "r²SCAN single point, 9 runs (spin-polarised): from 58 s (20 atoms, 900 k-points) to 5.9 min (40 atoms, 100 k-points, cell with vacuum) on 16 vCPUs, summing to 23 min.", "Together these used 13 vCPU-hours.", "These runs were for 3 cuts of its faces together."]}}